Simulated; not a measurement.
{"formula": "MnAl2O4", "space_group": "Fd-3m", "property": "the elastic constants, and the bulk, shear and Young's moduli", "method": {"name": "small strains, starting from the crystal as relaxed in AM05", "program": "VASP 6.6.1", "run_in": "AM05", "as_run": ["VASP strained the relaxed crystal, in AM05."], "in_general": "The cell is strained slightly along each independent direction, its atoms are relaxed, and the elastic constants are read from the stresses, in the ground state's own method and magnetic order. The moduli are Hill's means for a dense polycrystal at 0 K. They say how a perfect crystal gives at first, and nothing of when it yields or breaks. Our DFT code, VASP or ABINIT gives the forces and stresses, and our own scripts fit the constants to them. Outside our DFT code they also relax the atoms, and they correct VASP's stress for its cutoff."}, "notes": ["VASP strained the relaxed crystal, in AM05."], "structure": {"origin_choice": 2, "cell": {"a": 8.201}, "sites": [["Mn", "8a", 0.125, 0.125, 0.125], ["Al", "16d", 0.5, 0.5, 0.5], ["O", "32e", 0.2658, 0.2658, 0.2658]], "relaxed_in": "AM05", "starting_structure": "a calculated one from the Materials Project"}, "values": {"bulk_modulus_in_GPa": 188, "shear_modulus_in_GPa": 76, "Young's_modulus_in_GPa": 201}, "notes_on_the_results": {"notes": ["Elastic constants in GPa (atoms relaxed under strains of about 1%): C₁₁ = 265, C₁₂ = 149, C₄₄ = 91.6.", "A polycrystal, by Hill's mean: bulk modulus 188 GPa, shear modulus 76.1 GPa, Young's modulus 201 GPa, Poisson's ratio 0.32."]}, "run_times": {"this_calculation": ["The learned potential PET-OMat, finite-difference Hessian to precondition DFT's relaxation, 3 runs (14 atoms): 11 to 12 s each on 4 vCPUs (AMD EPYC), summing to 34 s.", "VASP, AM05 relaxation in a fixed cell for the elastic constants, 3 runs (14 atoms, 5×5×5 k-mesh, spin-polarised): from 97 s (2 steps) to 4.1 min (3 steps) on 16 vCPUs (Intel Xeon), summing to 8.6 min.", "Together these used 2.3 vCPU-hours."]}}